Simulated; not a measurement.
{"formula": "AlSe", "space_group": "P-6m2", "property": "electronic permittivity and Born charges", "method": {"name": "HSE06 perturbation theory, with the ions held, on the structure from r²SCAN+rVV10", "program": "dft", "known_error": "In our tests of HSE06 on 19 crystals without moments, the electronic permittivity was typically 2% from the measured one, and at worst 35% too low."}, "notes": ["The indices and the reflectance, at normal incidence, hold well below the gap and above the vibrations, and the polarisability is by Clausius and Mossotti's relation. A single permittivity is a mean over directions, and the single index and the reflectance follow from the mean electronic permittivity. The principal indices are listed lowest first, and the birefringence is their spread.", "Tensors have x along a and y in the plane of a and b, and a Born tensor is that of the atom at its site's listed position, with a row for each direction of the field. An element's sites are numbered in the structure's order.", "The structure's stability wasn't tested in HSE06.", "The remaining notes are on the crystal's structure and ground state.", "The gap in r²SCAN+rVV10 is typically 20 to 30% too narrow, by our tests."], "values": {"electronic_permittivity": 5.89, "refractive_index": 2.43, "principal_refractive_indices": [2.212, 2.526, 2.526], "birefringence": 0.314, "reflectance_below_the_gap": 0.173, "electronic_polarisability_Å3_per_formula_unit": 7.39, "electronic_permittivity_tensor": [[6.38, 0, 0], [0, 6.38, 0], [0, 0, 4.89]], "born_charges_e": [{"site": "Al1", "mean": 1.73, "tensor": [[2.12, 0, 0], [0, 2.12, 0], [0, 0, 0.95]]}, {"site": "Al2", "mean": 1.73, "tensor": [[2.12, 0, 0], [0, 2.12, 0], [0, 0, 0.93]]}, {"site": "Se1", "mean": -1.72, "tensor": [[-2.12, 0, 0], [0, -2.12, 0], [0, 0, -0.93]]}, {"site": "Se2", "mean": -1.73, "tensor": [[-2.12, 0, 0], [0, -2.12, 0], [0, 0, -0.95]]}]}, "structure": {"cell": {"a": 3.747, "c": 16.442}, "sites": [["Al", "2g", 0, 0, 0.0784], ["Al", "2h", "1/3", "2/3", 0.4216], ["Se", "2g", 0, 0, 0.352], ["Se", "2i", "2/3", "1/3", 0.148]], "relaxed_in": "r²SCAN+rVV10", "starting_structure": "a calculated one from the Alexandria database"}, "ground_state": {"method": "r²SCAN+rVV10", "program": "dft", "energy_above_hull_meV_per_atom": 11, "magnetic_order": "none"}, "run_times": {"this_property": ["HSE06 single point (8 atoms, 50 k-points): 7 s on 16 vCPUs (AMD EPYC).", "HSE06 DFPT permittivity and Born charges with their ground state (8 atoms, 50 k-points, further k-points of its own for the field's response): 59 s on 16 vCPUs (AMD EPYC).", "Together these used 18 vCPU-minutes."]}}